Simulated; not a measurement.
{"formula": "MnNbVO6", "space_group": "Cm", "property": "band gap and magnetic moments under pressure", "method": {"name": "r²SCAN+U (U = 1.7 eV on Mn and 1 eV on V), from cells of slightly less and more volume with the shape and atoms relaxed, at 0 K", "program": "dft", "known_error": "In our tests of r²SCAN on nine mostly stiff crystals without moments, the gap's dE/d ln V was on average 1.0 eV from the measured one and its dE/dP 7 meV per GPa, though a soft crystal's error per GPa can be many times that, and those tests say nothing of a magnet's slopes."}, "notes": ["The remaining notes are on the crystal's structure and ground state.", "In our tests on oxides of divalent Mn or Ni, the gap in r²SCAN with a U was mostly too narrow, by up to 1.8 eV.", "r²SCAN+U can choose the wrong magnetic order, or give one to a crystal that really has none."], "structure": {"cell": {"a": 9.576, "b": 3.645, "c": 6.77, "beta": 114.39}, "sites": [["Mn", "2a", 0, 0, 0], ["Nb", "2a", 0.1835, 0, 0.6362], ["V", "2a", 0.8145, 0, 0.3481], ["O", "2a", 0.0184, 0, 0.7059], ["O", "2a", 0.3053, 0, 0.4169], ["O", "2a", 0.3506, 0, 0.8943], ["O", "2a", 0.663, 0, 0.1104], ["O", "2a", 0.6942, 0, 0.5458], ["O", "2a", 0.9713, 0, 0.2912]], "relaxed_in": "r²SCAN+U (U = 1.7 eV on Mn and 1 eV on V)", "starting_structure": "a calculated one from the Open Quantum Materials Database"}, "values": {"gap_slope_with_pressure_meV_per_GPa": -52.9, "gap_slope_with_log_volume_eV": 5.45, "least_direct_gap_slope_with_log_volume_eV": 4.28, "log_moment_slope_with_log_volume": -0.09, "hydrostatic_bulk_modulus_GPa": 103}, "ground_state": {"method": "r²SCAN+U", "program": "dft", "energy_above_hull_meV_per_atom": 36, "band_gap_eV": 1.44, "magnetic_order": "antiferromagnetic"}, "notes_on_the_results": {"notes": ["With 2% less and more volume (steps of 0.02 in ln V), and the shape and atoms relaxed, in the same magnetic order, the pressure changes by +2.20 and −1.92 GPa, which is a bulk modulus of 103 GPa. Each 1% of volume changes a by 0.27%, b by 0.16% and c by 0.47%, and the angles too.", "The r²SCAN+U gap changes by −108 meV when squeezed and by +109 meV when stretched, so dE/d ln V is 5.45 eV and dE/dP is −52.9 meV per GPa.", "The least direct gap changes by −84 meV when squeezed and by +87 meV when stretched, so its dE/d ln V is 4.28 eV and its dE/dP is −41.6 meV per GPa.", "The integral of the spin density's size, which is 0.57 μB per atom, changes by +0.18% when squeezed and by −0.17% when stretched, so d ln m/d ln V is −0.09."]}, "run_times": {"this_property": ["r²SCAN+U relaxation in a fixed cell, 9 runs (18 atoms, 200 k-points, spin-polarised): from 46 s (3 steps) to 96 s (5 steps) on 16 vCPUs (Intel Xeon), summing to 11 min.", "r²SCAN+U single point with band energies, 3 runs (18 atoms, 200 k-points, bands at 55 k-points, spin-polarised): 29 to 56 s each on 16 vCPUs (Intel Xeon), summing to 1.9 min.", "Together these used 3.5 vCPU-hours."]}}